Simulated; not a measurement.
{"material": "amorphous SiO₂/largely crystalline HfO₂ with an oxide layer of 50% Ba and 50% Rb", "family": "dipole layers between amorphous silica and largely crystalline hafnia", "design": {"dopant": "Ba", "codopant": "Rb", "share": 50}, "added_cations_1e14_per_cm2": {"Ba": 3.63, "Rb": 3.63}, "method": "Learned potentials made this structure. NEP89 quenched the two films, and PET-MAD relaxed them, and then, with every mass set to 25 u, melted the middle of the stack at 5000 K, held it at 3200 K for 4.5 ps, cooled it to 1400 K in 9 ps and then to 100 K, and relaxed it. r²SCAN at 500 eV (PAW, Γ point, dipole correction) then relaxed it for up to 12 steps, towards 0.12 eV/Å. Atoms tagged 0 stayed where the potentials put them, and those tagged 2 moved as one body. The undoped stacks' and crystalline oxides' values were calculated beforehand in the DFT code, with the same PAW files. A threshold shift is the vacuum step of a blank, which is the same stack with a layer of HfO₂, less this stack's.", "check_against_measurements": "This method missed its check: for six elements, differences between mean shifts were 0.32 V off, where 0.25 was allowed and predicting no change gives 0.44. That supports a large change's direction, and not its size. The other quantities are unchecked. No measured shift was compared for Ba. No measured shift was compared for Rb.", "limits": "There is no silicon channel, gate metal or fixed charge, and the layer was put at the interface by hand. The potentials have no explicit long-range electrostatics. PET-MAD's energies favour large dipoles more than r²SCAN's do, so it probably exaggerates differences between layers. The slab's free faces can set its gap. The melt's height is fixed by an assumed volume for each oxide, which the added thickness mostly repeats.", "note": "This is one small glass. Its step scatters from glass to glass by 0.6 to 1.2 V, depending on the layer, so only the mean of many is a prediction. A state's shares are as the DFT code divides it among the atoms, and another division would give other shares.", "zero_of_the_shifts": "The blank only adds HfO₂ to HfO₂, which should shift nothing, yet its vacuum step lies 0.26 ± 0.05 V from that of the stack with no layer, for an unknown cause. So the zero of these shifts is unsure by about that much, and those from the blank were mostly more negative than the measured ones.", "threshold_shift_of_all_cells_V": {"mean": -1.64, "standard_error": 0.106, "cells": 126, "mean_from_the_stack_with_no_layer": -1.378}, "r2SCAN": {"vacuum_step_hafnia_less_silica_eV": -0.375, "slab_gap_eV": 3.589, "highest_filled_state_shares": {"Si": 0.02, "O": 0.95, "Hf": 0.01, "Rb": 0.01, "Ba": 0.01}, "lowest_empty_state_shares": {"Si": 0.09, "O": 0.52, "Hf": 0.1, "Rb": 0.12, "Ba": 0.17}, "threshold_shift_V": -1.251, "largest_force_left_eV_per_angstrom": 0.09, "dopants": {"Ba": {"effective_coordination_number": 4.59, "oxygen_bond_angstrom": 2.705, "share_of_its_oxygens_on_Si": 0.65, "share_of_its_oxygens_on_Hf": 0.47}, "Rb": {"effective_coordination_number": 4.73, "oxygen_bond_angstrom": 2.894, "share_of_its_oxygens_on_Si": 0.9, "share_of_its_oxygens_on_Hf": 0.24}}, "Si_O_Si_bridges": 40, "oxygens_on_one_Si": 16, "O_O_bonds": 0}, "structure_from_the_learned_potentials": {"cell_angstrom": [10.5, 10.5, 30.0], "elements": "Si Si O O Si O O Si O Si Si Si O O O O Si Si O O O O Si O O O O O Si O Si O O O O O Si O Si O Si O O O O O O O O O Si O Si Si Si Si O Si O O O O O Si Si O O O O O O Si O O O O O O Hf O O O O O Hf O O Hf O Hf O O Hf O O O Hf Hf O Hf Hf O O Hf O O O O Hf Hf O Hf Hf Hf O O O O Hf O O O O O O O Hf O Hf Hf O O Hf O O O O Hf Hf Hf O Hf O O Rb Ba O O O Rb O Ba O O Ba Rb Rb Ba", "tags": "10011110111001011101001010100101101010011100011111101000111000010011101011221221211222222111112112122221121222212121111222111111212221212121112211111111111111", "positions_angstrom": [[9.249, 8.704, 17.179], [10.06, 7.42, 6.486], [2.42, 7.739, 7.625], [3.572, 8.083, 9.998], [9.234, 1.098, 17.044], [0.85, 3.492, 9.703], [8.312, 4.522, 10.791], [6.4, 3.985, 7.033], [4.437, 1.981, 11.952], [2.83, 1.748, 12.128], [7.17, 2.998, 16.247], [7.18, 6.887, 6.18], [9.618, 8.591, 7.538], [9.551, 5.42, 15.656], [2.889, 2.609, 8.549], [0.751, 9.562, 10.139], [1.964, 4.162, 10.723], [7.628, 3.541, 9.766], [6.654, 5.325, 6.09], [2.869, 6.791, 12.45], [2.307, 5.9, 5.829], [6.117, 7.909, 5.449], [0.502, 5.015, 14.993], [0.992, 3.598, 7.023], [3.577, 4.308, 10.286], [8.722, 7.001, 5.62], [0.382, 7.8, 12.031], [6.251, 1.048, 8.596], [8.091, 9.01, 7.903], [10.474, 10.361, 12.61], [3.432, 8.661, 8.475], [2.267, 1.066, 10.722], [8.544, 2.107, 15.954], [0.709, 1.144, 8.47], [6.016, 1.953, 16.777], [4.889, 4.062, 7.602], [1.28, 6.479, 12.322], [2.571, 5.163, 8.303], [4.986, 8.916, 6.074], [5.084, 8.097, 12.253], [1.652, 0.232, 9.474], [9.18, 10.127, 16.344], [0.806, 8.001, 5.582], [0.138, 6.085, 7.247], [6.625, 2.439, 6.451], [6.939, 2.59, 12.802], [6.121, 3.146, 10.35], [1.804, 5.581, 15.808], [8.351, 2.003, 9.679], [1.209, 5.558, 10.987], [3.628, 8.116, 11.683], [2.778, 10.134, 8.467], [0.874, 9.365, 11.783], [1.266, 2.675, 8.358], [3.678, 4.028, 8.669], [6.469, 0.862, 6.972], [2.5, 9.256, 12.111], [6.011, 2.071, 11.641], [8.269, 7.738, 16.413], [7.447, 4.266, 8.232], [7.717, 10.283, 6.916], [4.834, 8.659, 7.681], [3.55, 8.438, 5.388], [7.369, 0.674, 9.713], [1.484, 5.181, 7.077], [7.299, 7.582, 7.666], [2.054, 3.246, 12.047], [7.991, 9.674, 9.388], [0.263, 1.338, 17.502], [5.354, 0.035, 6.047], [2.49, 1.186, 13.536], [2.321, 7.546, 6.01], [2.615, 9.752, 18.785], [6.73, 2.727, 19.47], [3.61, 4.394, 24.561], [6.055, 7.888, 24.609], [7.599, 0.702, 20.96], [6.375, 6.137, 22.797], [7.492, 0.889, 23.077], [6.366, 6.587, 14.735], [3.654, 6.133, 22.601], [0.385, 9.403, 20.009], [0.336, 6.55, 19.778], [8.909, 9.636, 22.6], [7.492, 4.388, 23.083], [8.863, 7.889, 24.558], [3.609, 0.889, 24.552], [2.244, 7.886, 23.079], [6.05, 0.884, 24.602], [7.562, 5.873, 16.095], [2.712, 7.905, 20.857], [0.315, 8.309, 17.339], [8.987, 9.761, 20.518], [8.035, 6.18, 18.934], [8.857, 0.891, 24.553], [6.121, 9.521, 17.796], [1.445, 7.972, 18.998], [10.157, 6.136, 24.186], [8.014, 7.924, 20.918], [2.244, 4.388, 23.083], [4.908, 9.634, 24.18], [6.374, 2.639, 22.794], [1.129, 9.637, 22.799], [6.466, 4.724, 19.114], [2.276, 2.431, 18.897], [6.054, 4.384, 24.612], [2.896, 6.586, 18.563], [8.902, 2.642, 22.6], [4.906, 6.135, 24.188], [2.24, 0.888, 23.081], [3.653, 2.644, 22.602], [9.144, 5.914, 20.515], [7.495, 7.886, 23.082], [3.552, 2.702, 20.355], [1.124, 6.136, 22.792], [10.081, 1.204, 20.393], [4.696, 1.041, 19.755], [5.603, 6.372, 20.099], [8.526, 2.562, 20.416], [8.861, 4.394, 24.558], [3.656, 9.634, 22.596], [1.123, 2.637, 22.791], [2.442, 0.892, 20.989], [4.486, 4.211, 19.367], [8.331, 1.133, 18.397], [9.774, 4.04, 19.917], [1.18, 0.767, 19.279], [8.57, 8.921, 18.668], [10.156, 9.636, 24.188], [3.679, 6.031, 20.349], [0.805, 7.884, 24.608], [0.8, 0.888, 24.61], [4.906, 2.637, 24.187], [2.529, 4.422, 20.978], [0.804, 4.384, 24.609], [7.555, 4.482, 20.992], [3.613, 7.887, 24.551], [3.817, 9.745, 20.475], [10.154, 2.637, 24.185], [6.67, 7.863, 18.941], [5.487, 8.902, 20.196], [6.256, 0.888, 18.459], [6.38, 9.635, 22.789], [8.903, 6.139, 22.6], [6.989, 9.266, 13.869], [9.749, 2.397, 12.985], [7.538, 4.092, 17.42], [6.603, 0.602, 11.126], [0.578, 3.42, 14.893], [3.279, 2.734, 15.523], [0.546, 5.689, 13.486], [0.871, 4.435, 18.015], [6.777, 4.035, 15.098], [6.007, 6.325, 17.542], [4.044, 6.875, 16.022], [9.46, 6.707, 9.852], [1.287, 9.962, 15.054], [6.228, 5.225, 12.624]]}, "structure_after_r2SCAN": {"cell_angstrom": [10.5, 10.5, 30.0], "elements": "Si Si O O Si O O Si O Si Si Si O O O O Si Si O O O O Si O O O O O Si O Si O O O O O Si O Si O Si O O O O O O O O O Si O Si Si Si Si O Si O O O O O Si Si O O O O O O Si O O O O O O Hf O O O O O Hf O O Hf O Hf O O Hf O O O Hf Hf O Hf Hf O O Hf O O O O Hf Hf O Hf Hf Hf O O O O Hf O O O O O O O Hf O Hf Hf O O Hf O O O O Hf Hf Hf O Hf O O Rb Ba O O O Rb O Ba O O Ba Rb Rb Ba", "tags": "10011110111001011101001010100101101010011100011111101000111000010011101011221221211222222111112112122221121222212121111222111111212221212121112211111111111111", "positions_angstrom": [[9.17, 8.998, 17.186], [10.06, 7.42, 6.486], [2.42, 7.739, 7.625], [3.551, 8.078, 9.989], [9.195, 1.395, 17.037], [0.855, 3.511, 9.693], [8.352, 4.508, 10.787], [6.4, 3.985, 7.033], [4.419, 1.978, 11.901], [2.82, 1.76, 12.133], [7.11, 3.267, 16.231], [7.18, 6.887, 6.18], [9.618, 8.591, 7.538], [9.495, 5.669, 15.645], [2.889, 2.609, 8.549], [0.736, 9.577, 10.124], [1.956, 4.174, 10.729], [7.645, 3.544, 9.763], [6.654, 5.325, 6.09], [2.845, 6.838, 12.459], [2.307, 5.9, 5.829], [6.117, 7.909, 5.449], [0.421, 5.169, 14.997], [0.992, 3.598, 7.023], [3.567, 4.319, 10.28], [8.722, 7.001, 5.62], [0.37, 7.838, 11.997], [6.251, 1.048, 8.596], [8.091, 9.01, 7.903], [10.474, 10.416, 12.591], [3.432, 8.661, 8.475], [2.25, 1.084, 10.721], [8.494, 2.391, 15.944], [0.709, 1.144, 8.47], [5.96, 2.239, 16.789], [4.889, 4.062, 7.602], [1.258, 6.516, 12.305], [2.571, 5.163, 8.303], [4.986, 8.916, 6.074], [5.066, 8.163, 12.228], [1.652, 0.239, 9.475], [9.143, 10.417, 16.341], [0.806, 8.001, 5.582], [0.138, 6.085, 7.247], [6.625, 2.439, 6.451], [6.896, 2.636, 12.826], [6.137, 3.163, 10.342], [1.745, 5.76, 15.76], [8.358, 2.009, 9.645], [1.221, 5.584, 10.975], [3.609, 8.144, 11.672], [2.778, 10.134, 8.467], [0.856, 9.402, 11.768], [1.266, 2.675, 8.358], [3.678, 4.028, 8.669], [6.469, 0.862, 6.972], [2.484, 9.29, 12.086], [5.999, 2.11, 11.646], [8.201, 8.032, 16.395], [7.447, 4.266, 8.232], [7.717, 10.283, 6.916], [4.834, 8.659, 7.681], [3.55, 8.438, 5.388], [7.372, 0.688, 9.714], [1.484, 5.181, 7.077], [7.299, 7.582, 7.666], [2.043, 3.257, 12.051], [7.983, 9.68, 9.385], [0.223, 1.625, 17.495], [5.354, 0.035, 6.047], [2.511, 1.207, 13.555], [2.321, 7.546, 6.01], [2.534, 10.084, 18.793], [6.673, 3.051, 19.468], [3.549, 4.73, 24.56], [5.994, 8.225, 24.607], [7.525, 1.03, 20.936], [6.314, 6.473, 22.795], [7.431, 1.225, 23.075], [6.329, 6.818, 14.694], [3.593, 6.47, 22.599], [0.306, 9.738, 20.011], [0.256, 6.893, 19.812], [8.848, 9.972, 22.598], [7.431, 4.724, 23.081], [8.802, 8.225, 24.556], [3.548, 1.226, 24.55], [2.182, 8.222, 23.077], [5.989, 1.22, 24.6], [7.508, 6.158, 16.089], [2.638, 8.232, 20.853], [0.228, 8.564, 17.357], [8.916, 10.083, 20.518], [7.958, 6.509, 18.902], [8.795, 1.227, 24.552], [6.046, 9.846, 17.797], [1.372, 8.297, 19.021], [10.096, 6.472, 24.184], [7.946, 8.242, 20.915], [2.182, 4.724, 23.081], [4.847, 9.97, 24.179], [6.313, 2.975, 22.793], [1.068, 9.973, 22.797], [6.395, 5.039, 19.106], [2.216, 2.76, 18.905], [5.993, 4.72, 24.611], [2.814, 6.905, 18.56], [8.841, 2.978, 22.599], [4.845, 6.471, 24.187], [2.179, 1.225, 23.08], [3.592, 2.981, 22.601], [9.043, 6.263, 20.503], [7.434, 8.222, 23.081], [3.49, 3.027, 20.36], [1.063, 6.472, 22.79], [10.01, 1.534, 20.399], [4.632, 1.373, 19.77], [5.531, 6.696, 20.077], [8.469, 2.902, 20.421], [8.8, 4.73, 24.557], [3.595, 9.97, 22.595], [1.062, 2.973, 22.79], [2.37, 1.23, 20.991], [4.423, 4.536, 19.377], [8.278, 1.452, 18.38], [9.676, 4.385, 19.881], [1.109, 1.1, 19.288], [8.486, 9.243, 18.662], [10.094, 9.972, 24.186], [3.612, 6.361, 20.351], [0.744, 8.22, 24.607], [0.738, 1.225, 24.608], [4.844, 2.973, 24.186], [2.461, 4.755, 20.97], [0.742, 4.721, 24.607], [7.477, 4.82, 20.988], [3.551, 8.224, 24.549], [3.745, 10.081, 20.478], [10.093, 2.973, 24.184], [6.574, 8.187, 18.921], [5.401, 9.22, 20.193], [6.21, 1.199, 18.491], [6.318, 9.971, 22.787], [8.841, 6.475, 22.598], [6.966, 9.459, 13.852], [9.71, 2.49, 13.022], [7.431, 4.4, 17.385], [6.615, 0.646, 11.132], [0.468, 3.572, 14.924], [3.076, 2.827, 15.611], [0.479, 5.74, 13.442], [0.866, 4.81, 18.082], [6.747, 4.268, 15.043], [5.93, 6.642, 17.509], [3.973, 7.081, 15.964], [9.43, 6.726, 9.875], [1.217, 9.978, 15.031], [6.253, 5.312, 12.66]]}, "run_times": ["melt and quench of 2 cells with the learned potential PET-MAD, 64 runs (158 atoms): 2,030 to 7,822 s each on 4 vCPUs (AMD EPYC, Intel Xeon).", "r²SCAN relaxation, 126 runs (158 atoms): 132 to 1,208 s each on 16 vCPUs (AMD EPYC, Intel Xeon).", "HSE06 single point, 4 runs (158 atoms): 403 to 913 s each on 16 vCPUs (AMD EPYC, Intel Xeon)."]}